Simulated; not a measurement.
{"formula": "Pd15AgBi4", "space_group": "P4/mmm", "property": "electric field gradients and quadrupole couplings", "method": {"name": "r²SCAN", "program": "our DFT code", "known_error": "In our tests on 74 crystals, 83 quadrupole couplings of various elements lay typically 10% from the measured ones, and within 25% four times in five, though small ones can be far off."}, "notes": ["The gradients are for atoms at rest. Vzz is the tensor's principal value of largest size. A coupling is the size of eQVzz/h, for the isotope's tabulated quadrupole moment Q (Stone, IAEA, INDC(NDS)-0833, 2021, and for Bi arXiv:2503.19488). A site's number counts its element's sites in the structure's order. The gradients are calculated with harder PAW data than usual, which can change the gradients at elements other than Bi by about a tenth.", "Spin–orbit coupling is left out, which can move the gradients at and beside Bi. In our tests it moved some heavy elements' by next to nothing, and Bi's in Bi₂Se₃ by over half."], "caution": "Some of these results are doubtful; see the notes after them.", "structure": {"cell": {"a": 4.081, "c": 20.281}, "sites": [["Pd", "1a", 0, 0, 0], ["Pd", "2e", 0, 0.5, 0.5], ["Pd", "2g", 0, 0, 0.2017], ["Pd", "2g", 0, 0, 0.4005], ["Pd", "4i", 0, 0.5, 0.0953], ["Pd", "4i", 0, 0.5, 0.2985], ["Ag", "1c", 0.5, 0.5, 0], ["Bi", "2h", 0.5, 0.5, 0.1879], ["Bi", "2h", 0.5, 0.5, 0.3967]], "relaxed_in": "r²SCAN", "starting_structure": "a calculated one from the Alexandria database"}, "values": {"sites": {"Pd1": {"Vzz_1e21_V_per_m2": 0.01}, "Pd2": {"Vzz_1e21_V_per_m2": -8.04, "asymmetry": 0.12, "isotope": "105Pd", "quadrupole_coupling_size_MHz": 128, "highest_NQR_line_MHz": 38.4}, "Pd3": {"Vzz_1e21_V_per_m2": -8.55, "asymmetry": 0.0, "isotope": "105Pd", "quadrupole_coupling_size_MHz": 136, "highest_NQR_line_MHz": 40.9}, "Pd4": {"Vzz_1e21_V_per_m2": -8.3, "asymmetry": 0.0, "isotope": "105Pd", "quadrupole_coupling_size_MHz": 133, "highest_NQR_line_MHz": 39.8}, "Pd5": {"Vzz_1e21_V_per_m2": -5.02, "asymmetry": 0.22, "isotope": "105Pd", "quadrupole_coupling_size_MHz": 80.1, "highest_NQR_line_MHz": 23.8}, "Pd6": {"Vzz_1e21_V_per_m2": -8.27, "asymmetry": 0.06, "isotope": "105Pd", "quadrupole_coupling_size_MHz": 132, "highest_NQR_line_MHz": 39.6}, "Ag": {"Vzz_1e21_V_per_m2": 1.97, "asymmetry": 0.0}, "Bi1": {"Vzz_1e21_V_per_m2": -2.46, "asymmetry": 0.0, "Vzz_axis": "along c", "isotope": "209Bi", "quadrupole_coupling_size_MHz": 25.1, "highest_NQR_line_MHz": 4.18}, "Bi2": {"Vzz_1e21_V_per_m2": 1.78, "asymmetry": 0.0, "Vzz_axis": "along c", "isotope": "209Bi", "quadrupole_coupling_size_MHz": 18.2, "highest_NQR_line_MHz": 3.03}}}, "ground_state": {"method": "r²SCAN", "program": "our DFT code", "energy_above_hull_meV_per_atom": 6, "magnetic_order": "none"}, "notes_on_the_results": {"notes": ["At Bi1, a coarser mesh of k-points changes the gradient by 8%.", "At Bi2, a coarser mesh of k-points changes the gradient by 10%.", "By Löwdin's projections, Bi1's p orbital along the axis of Vzz holds 1.02 electrons, and the two across it 1.00 each on average; Bi2's p orbital along the axis of Vzz holds 0.99 electrons, and the two across it 1.00 each on average. These counts move charge from anions to cations, so they compare only between sites with like neighbours, and to about 0.03 electron. In our tests an imbalance of under 0.2 electron followed the gradient poorly.", "The gradient at Pd1, Pd2, Pd3, Pd4, Pd5 and Pd6 is what is left of large parts that cancel. In our repeats of gradients over 0.3 × 10²¹ V/m² that passed our other checks, our DFT code's and VASP's sizes differed by over a quarter at 3 of 36 sites of Pd and 12 of 55 of Pt.", "At Pd1, Pd2, Pd3, Pd4, Pd5, Pd6 and Ag, a coarser mesh of k-points may change the gradient by up to a quarter, or by 0.04 × 10²¹ V/m² where it is small.", "At Pd1 the asymmetry comes out as 0.00, and 105Pd's coupling and highest NQR line as 0.112 and 0.034 MHz. Only Vzz is given as a value, and it shows only that the gradient is near zero, since in a metal so small a one may be mostly the k-mesh's noise."]}, "run_times": {"this_property": ["Our DFT code, r²SCAN single point with electric field gradients, 2 runs (20 atoms, 800 eV cutoff): 37 s (576 k-points) and 1.8 min (288 k-points) on 16 vCPUs.", "Our DFT code, r²SCAN single point (20 atoms, 676 k-points): 71 s on 16 vCPUs (Intel Xeon).", "Together these used 57 vCPU-minutes."]}}